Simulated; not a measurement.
{"formula": "La3Pt2Cu2Ge4", "space_group": "Immm", "property": "plasma frequency and Fermi velocity", "method": {"name": "r²SCAN", "program": "The DFT code and BoltzTraP2 26.3.1", "known_error": "In our tests on 28 metals, its plasma frequencies missed the measured ones by 13% in the median and were mostly too high, most of all in the magnets Fe and FeSn, at 1.7 and 2.6 times the measured."}, "notes": ["BoltzTraP2 interpolated the bands from 1056 irreducible k-points. The sums over the Fermi surface are at 300 K, without spin–orbit coupling. The plasma frequency is Drude's, unscreened. All electrons are taken to have one mean free path λ, which isn't calculated. Correlations that make electrons heavier are left out."], "values": {"plasma_frequency_eV": 3.16, "rms_fermi_velocity_1e5_m_per_s": 3.52, "resistivity_times_mean_free_path_1e-16_ohm_m2": 19.1, "lowest_plasma_frequency_eV": 2.79, "highest_plasma_frequency_eV": 3.39, "resistivity_times_mean_free_path_along_best_axis_1e-16_ohm_m2": 16.7, "resistivity_times_mean_free_path_along_worst_axis_1e-16_ohm_m2": 25.7}, "structure": {"cell": {"a": 4.273, "b": 4.349, "c": 24.657}, "sites": [["La", "2a", 0, 0, 0], ["La", "4j", 0.5, 0, 0.149], ["Pt", "4i", 0, 0, 0.248], ["Cu", "4j", 0.5, 0, 0.4043], ["Ge", "4i", 0, 0, 0.4484], ["Ge", "4j", 0.5, 0, 0.306]], "relaxed_in": "r²SCAN", "starting_structure": "a calculated one from the Open Quantum Materials Database"}, "ground_state": {"method": "r²SCAN", "program": "dft", "energy_above_hull_meV_per_atom": 95, "magnetic_order": "none"}, "notes_on_the_results": {"notes": ["The plasma frequency is 3.39 eV along a, 3.27 along b and 2.79 along c, with a root mean square of 3.16. On their own k-mesh, these sums have 0.64 states per eV and atom at the Fermi level.", "The resistivity times λ is 16.7 × 10⁻¹⁶ Ω m² along b, 17.1 along a and 25.7 along c, with a harmonic mean of 19.1."]}, "run_times": {"this_property": ["r²SCAN single point with band energies, 7 runs (11 atoms, 200 k-points): from 12 s (bands at 157 k-points) to 43 s (bands at 1,056 k-points) on 16 vCPUs, summing to 3.0 min.", "BoltzTraP2, band interpolation and Boltzmann transport, 4 runs (11 atoms, 7 bands): from 4 s (75 irreducible k-points) to 7 s (1,056 irreducible k-points) on 4 vCPUs (AMD EPYC), summing to 20 s.", "Together these used 50 vCPU-minutes."]}}